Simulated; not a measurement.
{"formula": "ZnP3", "space_group": "Pmmn", "property": "Seebeck coefficient against doping and temperature", "of": {"carriers": "electrons"}, "method": {"name": "Boltzmann equation at a constant relaxation time, on HSE06's bands with spin–orbit coupling, as our own script fitted them to its levels and r²SCAN's", "program": "The DFT code and BoltzTraP2 26.3.1", "known_error": "In our tests on five undoped semimetals at 300 K, it had the wrong sign in two, and missed the measured coefficients by 8 to 79 μV/K, while it gave another, Fe₂VAl, a false gap of about 1 eV. In later tests with the DFT code on ScAs and WSi₂, whose bands overlap by over 1 eV, it had the right signs, and missed their small coefficients by up to 7 μV/K. Our only test on a doped crystal whose bands overlap by over 0.1 eV in r²SCAN was Cu₃SbSe₄, which is really a semiconductor, and there it missed measured coefficients by up to 370 μV/K."}, "notes": ["Each mass is that of one parabolic band with as many electrons and the same conductivity or Seebeck coefficient. Those are of the electrons alone, and count the undoped crystal's own among them. The Seebeck mass is null where no such band was found.", "While one sign of carrier conducts, the coefficient depends on how the relaxation time changes with energy, and not on its length. The second set of values has scattering in proportion to the density of states, which in doped crystals missed measurements by more, nearly always falling short, and sometimes had the wrong sign. Among undoped semimetals it had the measured sign in CoSi, NbP, NbAs, TaAs and ScAs, but on r²SCAN's bands not in Fe₂VAl.", "Doping only moves the Fermi level in the static crystal's bands, which is crude at 10²¹ per cm³. Phonon drag and polarons are left out, and whether the crystal can be so doped or so heated isn't calculated."], "caution": "Some of these results are doubtful; see the notes after them.", "structure": {"origin_choice": 2, "cell": {"a": 4.195, "b": 7.269, "c": 4.863}, "sites": [["Zn", "2a", 0.25, 0.25, 0.0842], ["P", "2b", 0.25, 0.75, 0.1544], ["P", "4e", 0.25, 0.0022, 0.4044]], "relaxed_in": "r²SCAN", "starting_structure": "a calculated one from the Alexandria database"}, "values": {"seebeck_coefficient_microvolt_per_K": null}, "ground_state": {"method": "r²SCAN", "program": "dft", "energy_above_hull_meV_per_atom": 69, "magnetic_order": "none"}, "notes_on_the_results": {"notes": ["The fit to HSE06's levels misses by more than our check allows. The interpolation misses further points by about 37 meV, which is more than our check allows. So the figures are only a guide, and aren't counted as this crystal's values.", "The bands are r²SCAN's, corrected by a fit to HSE06's own levels at 78 k-points. Near the edges the fit misses a point that is left out of it by about 32 meV, on average.", "The bands have an overlap of 5.24 eV, against an overlap of 4.68 eV in r²SCAN with spin–orbit coupling. A narrow gap or an overlap can change much with the method, and these results with it.", "Within 0.3 eV of their bottom, the conduction bands have minima at a point near k = (0, 0.5, 0.08) (one valley). Here k is in the reciprocal axes of the conventional cell. Valleys with a barrier of under 15 meV between them count as one.", "BoltzTraP2 interpolated the bands from 840 k-points that symmetry leaves distinct, and misses further points in and around the overlap by about 37 meV.", "If the real crystal has a gap, even HSE06 may leave it too narrow or closed, since the structure was relaxed without one, which can move the bonds that set it.", "The undoped crystal's own electrons and holes change the coefficient by 10 μV/K or more up to 10²¹ per cm³ at 300 K, up to 10²¹ at 600 K and up to 10²¹ at 900 K, and the second set's often at heavier doping and lower temperature too. Those values hang on the overlap, and on giving electrons and holes the same relaxation time.", "The undoped values hang on the overlap, and the coefficient above all on the assumption that electrons and holes have the same relaxation time.", "The values without an axis are for grains of all orientations side by side. It can conduct under 5% as well along b and along c as it does at best, so the coefficient there is of little use, and a few carriers of the other sign can set it.", "The highest power factor is sought among the dopings of 10¹⁷ to 10²¹ per cm³ that give the coefficient the carriers' own sign, and leave the Fermi level within 0.5 eV of the overlap. At 600 and 900 K it is still rising at one of those limits. At 300, 600 and 900 K its coefficient is under 100 μV/K in size, so the carriers' own conduction of heat would leave a poor thermoelectric."]}, "run_times": {"this_property": ["r²SCAN+SOC single point with band energies, 11 runs (8 atoms, 336 k-points): from 9 s (bands at 133 k-points) to 35 s (bands at 135 k-points) on 16 vCPUs, summing to 3.0 min.", "Gaussian-process model of a hybrid's correction to the bands, 5 runs: 1 s each on 4 vCPUs (AMD EPYC), summing to 5 s.", "HSE06+SOC single point with band energies, 4 runs (8 atoms, 75 k-points, light settings): from 39 s (bands at 18 k-points) to 1.7 min (bands at 14 k-points) on 16 vCPUs, summing to 4.7 min.", "BoltzTraP2, band interpolation and Boltzmann transport (8 atoms, 14 bands, 840 irreducible k-points): 27 s on 4 vCPUs (AMD EPYC).", "BoltzTraP2, band interpolation and search for valleys (8 atoms, 14 bands, 840 irreducible k-points): 20 s on 4 vCPUs (AMD EPYC).", "Together these used 2.1 vCPU-hours."]}}